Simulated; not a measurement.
{"material": "Ca on AlN(0001)", "family": "contacts to nitride semiconductors", "design": {"semiconductor": "AlN", "face": "(0001)", "contact": "Ca"}, "name": "Ca on AlN(0001)", "semiconductor": "AlN", "semiconductor_face": "(0001)", "contact": "Ca", "contact_structure": "fcc", "contact_space_group": "Fm-3m", "spin": "none, so any magnetic order is left out", "terminating_element": null, "segregated_element": null, "method": "Periodic cells of alternating semiconductor and contact, each with two interfaces and its own orientation of the contact, which takes the strain. The learned potential PET-MAD chose each cell's endings and arrangement. Our DFT code then relaxed all but the semiconductor's middle in r²SCAN (PAW, 480 eV). A barrier joins r²SCAN's Fermi level to the bulk's HSE06 band edges through the electrostatic potential in that middle, with spin–orbit coupling in the valence edge. It is the named face's, and the interface energy is the mean of that face's and the opposite one's. The interface energy is against the bulk semiconductor and the strained contact, whose strain energy is the learned potential's, at the chemical potentials given, which are in the middle of any range that is left free, and against the pure element for any added atoms. That with no reservoir has each cell at the potentials that favour it least, of those that the two crystals allow. A relaxation has settled once its forces are under 0.12 eV/Å and the next step promises under 0.03 eV, or once they are under 0.35 eV/Å and two steps have gained under 0.03 eV.", "check_against_measurements": {"summary": "This method failed its comparison with measurements on such contacts. Against published electron barriers of 13 contacts on GaN and AlN, it was 1.16 eV off (root mean square), though studies of n-type and p-type layers differ by more than that among themselves. Within one study, the difference between two contacts was 1.00 eV off, which is worse than the 0.42 eV of predicting none. AlGaN₂, BN, most compounds and interface energies are unchecked. That comparison came before the search was made to favour stoichiometric faces, and a rerun of most of its cases was still worse than predicting none. The calculated gaps of GaN and AlN are 3.15 and 5.61 eV, against a measured 3.43 (Liu et al., MRS Proceedings) and 6.02 (Physical Review B 82, 075208, 2010). So these values are this method's, and aren't known to be a real contact's.", "properties": {}}, "notes": ["on this polar face the barrier is rough, as the potential's slope in the semiconductor's middle is followed in a straight line to the face", "every interface is clean and at 0 K; the search lets the outer 3 to 4 Å of each crystal mix, which for a reactive metal can take up most or all of the contact, as that may be only 11 Å thick", "the search is short and can miss the lowest arrangement, and the barriers have no image lowering or band bending", "the k-mesh is shifted to leave out the zone's centre, so states at a band's very edge aren't sampled; a negative barrier means that the Fermi level lies in the band, and its size is rough", "VASP supplied the band edges' small steps from the k-mesh to the true extrema, and the spin–orbit shift", "in choosing the cells, any more or less N than a stoichiometric face has was priced at whichever end of the semiconductor's range of chemical potentials favours it least", "the search could add or remove outer atoms, so the element that meets the contact needn't be the one that usually ends this face"], "caution": "Some of these results are doubtful; see the notes after them.", "electron_barrier_eV": 2.46, "hole_barrier_eV": 3.15, "hse06_band_gap_eV": 5.61, "interface_energy_J_per_m2": 1.22, "interface_energy_with_no_reservoir_J_per_m2": 1.28, "values_are": "means over the cells", "cells_without_a_result": 0, "barrier_standard_error_eV": 0.18, "barrier_standard_error_is": "from these cells' scatter", "chemical_potentials_against_the_elements_eV": {"Al": -1.63, "N": -1.63, "Ca": 0.0}, "cells": [{"contact_face": "(110)", "contact_strains_percent": [5.2, -3.4], "area_angstrom2": 66.8, "formula": "Al72Ca21N72", "electron_barrier_eV": 2.56, "hole_barrier_eV": 3.04, "interface_energy_J_per_m2": 1.27, "rough_electron_barrier_at_the_opposite_face_eV": 2.19, "k_mesh": [6, 2, 1], "largest_force_eV_per_angstrom": 0.334, "relaxation_settled": true, "thickest_mixed_layer_angstrom": 2.2, "contact_atoms": 21, "contact_atoms_over_3.6_angstrom_from_the_semiconductors": 7, "structure_from_the_learned_potential": {"lattice_angstrom": [[0.0, 5.38, 0.0], [-12.424, 0.0, 0.0], [-4.599, 1.436, 35.142]], "species": ["Ca", "Ca", "Ca", "Ca", "Ca", "Ca", "N", "N", "N", "N", "N", "N", "N", "N", "Al", "Al", "Al", "Al", "Al", "Al", "Al", "Al", "N", "N", "N", "N", "N", "N", "N", "N", "Al", "Al", "Al", "Al", "Al", "Al", "Al", "Al", "N", "N", "N", "N", "N", "N", "N", "N", "Al", "Al", "Al", "Al", "Al", "Al", "Al", "Al", "N", "N", "N", "N", "N", "N", "N", "N", "Al", "Al", "Al", "Al", "Al", "Al", "Al", "Al", "N", "N", "N", "N", "N", "N", "N", "N", "Al", "Al", "Al", "Al", "Al", "Al", "Al", "Al", "N", "N", "N", "N", "N", "N", "N", "N", "Al", "Al", "Al", "Al", "Al", "Al", "Al", "Al", "N", "N", "N", "N", "N", "N", "N", "N", "Al", "Al", "Al", "Al", "Al", "Al", "Al", "Al", "N", "N", "N", "N", "N", "N", "N", "N", "Al", "Al", "Al", "Al", "Al", "Al", "Al", "Al", "Al", "N", "N", "N", "N", "N", "N", "N", "N", "Al", "Al", "Al", "Al", "Al", "Ca", "Ca", "Ca", "Al", "Al", "Ca", "Ca", "Ca", "Ca", "Ca", "Ca", "Ca", "Ca", "Ca", "Ca", "Ca", "Ca"], "cartesian_positions_angstrom": [[-8.588, 1.078, -12.269], [-4.7, 0.924, -12.221], [-0.885, 1.058, -12.238], [-11.027, 3.922, -12.171], [-2.851, 3.639, -12.089], [-6.536, 3.652, -12.091], [-4.662, 2.646, -10.459], [-3.098, 5.338, -10.432], [-6.221, 5.34, -10.423], [-1.542, 2.659, -10.376], [-7.78, 2.669, -10.359], [-12.392, 0.023, -10.323], [-9.35, 0.042, -10.296], [-10.871, 2.769, -10.21], [-4.663, 4.437, -9.703], [-6.244, 1.749, -9.694], [-3.085, 1.744, -9.698], [-1.49, 4.473, -9.678], [-7.831, 4.486, -9.671], [-12.382, 1.829, -9.627], [-9.355, 1.842, -9.615], [-10.862, 4.558, -9.542], [-4.658, 4.464, -7.831], [-6.208, 1.779, -7.819], [-3.11, 1.778, -7.823], [-1.552, 4.479, -7.803], [-7.765, 4.483, -7.794], [-0.005, 1.798, -7.754], [-9.313, 1.804, -7.743], [-10.871, 4.508, -7.696], [-4.659, 2.674, -7.189], [-3.109, 5.367, -7.187], [-6.208, 5.369, -7.184], [-1.563, 2.687, -7.172], [-7.755, 2.691, -7.167], [-10.872, 2.697, -7.139], [-0.015, 0.01, -7.136], [-9.304, 0.013, -7.133], [-9.308, 0.002, -5.261], [-10.872, 2.689, -5.262], [-6.206, 5.376, -5.298], [-7.754, 2.69, -5.284], [-3.111, 5.376, -5.3], [-4.658, 2.686, -5.302], [-0.012, 0.001, -5.263], [-1.563, 2.689, -5.288], [-10.871, 4.486, -4.667], [-0.005, 1.796, -4.666], [-7.758, 4.482, -4.667], [-9.314, 1.797, -4.666], [-4.659, 4.478, -4.676], [-6.208, 1.79, -4.674], [-1.56, 4.481, -4.668], [-3.109, 1.789, -4.675], [-10.871, 4.483, -2.781], [0.0, 1.793, -2.781], [-7.765, 4.483, -2.781], [-9.318, 1.793, -2.781], [-4.659, 4.483, -2.781], [-6.212, 1.793, -2.781], [-1.553, 4.483, -2.781], [-3.106, 1.793, -2.781], [-9.318, 0.0, -2.193], [-10.871, 2.69, -2.193], [-6.212, 5.38, -2.193], [-7.765, 2.69, -2.193], [-3.106, 5.38, -2.193], [-4.659, 2.69, -2.193], [0.0, 0.0, -2.193], [-1.553, 2.69, -2.193], [-9.318, 0.0, -0.294], [-10.871, 2.69, -0.294], [-6.212, 5.38, -0.294], [-7.765, 2.69, -0.294], [-3.106, 5.38, -0.294], [-4.659, 2.69, -0.294], [0.0, 0.0, -0.294], [-1.553, 2.69, -0.294], [-10.871, 4.483, 0.294], [0.0, 1.793, 0.294], [-7.765, 4.483, 0.294], [-9.318, 1.793, 0.294], [-4.659, 4.483, 0.294], [-6.212, 1.793, 0.294], [-1.553, 4.483, 0.294], [-3.106, 1.793, 0.294], [-10.871, 4.483, 2.193], [0.0, 1.793, 2.193], [-7.765, 4.483, 2.193], [-9.318, 1.793, 2.193], [-4.659, 4.483, 2.193], [-6.212, 1.793, 2.193], [-1.553, 4.483, 2.193], [-3.106, 1.793, 2.193], [-9.318, 0.0, 2.781], [-10.871, 2.69, 2.781], [-6.212, 5.38, 2.781], [-7.765, 2.69, 2.781], [-3.106, 5.38, 2.781], [-4.659, 2.69, 2.781], [0.0, 0.0, 2.781], [-1.553, 2.69, 2.781], [-9.324, -0.008, 4.707], [-10.868, 2.7, 4.708], [-6.209, 5.38, 4.68], [-7.759, 2.686, 4.673], [-3.112, 5.394, 4.69], [-4.655, 2.688, 4.693], [0.011, -0.004, 4.703], [-1.568, 2.686, 4.689], [-10.87, 4.485, 5.295], [-0.012, 1.801, 5.24], [-7.748, 4.474, 5.24], [-9.303, 1.796, 5.235], [-4.658, 4.481, 5.261], [-6.207, 1.791, 5.258], [-1.567, 4.485, 5.238], [-3.118, 1.796, 5.306], [-1.573, 4.496, 7.115], [-0.014, 1.816, 7.135], [-9.282, 1.787, 7.14], [-4.665, 4.474, 7.16], [-7.737, 4.465, 7.14], [-6.227, 1.792, 7.158], [-3.126, 1.803, 7.275], [-10.852, 4.486, 7.324], [-0.108, 0.064, 7.728], [-10.856, 2.568, 7.729], [-9.202, 0.035, 7.694], [-1.525, 2.744, 7.762], [-3.124, 5.324, 7.778], [-6.192, 5.374, 7.756], [-7.751, 2.7, 7.746], [-4.733, 2.721, 7.794], [-10.872, 4.466, 9.398], [-12.41, 5.318, 9.6], [-6.314, 5.379, 9.59], [-10.721, 2.701, 9.621], [-2.997, 0.042, 9.654], [-1.658, 2.816, 9.638], [-4.752, 2.571, 9.728], [-7.758, 2.702, 9.682], [-9.326, 0.014, 9.71], [-3.129, 1.813, 9.717], [-6.285, 1.703, 10.177], [-1.517, 4.537, 10.23], [-7.736, 4.479, 10.272], [-9.26, 1.816, 10.254], [-0.047, 1.853, 10.853], [-4.642, 4.526, 10.945], [-10.177, 4.88, 12.277], [-7.143, 5.399, 12.746], [-1.003, 4.821, 13.021], [-2.781, 2.245, 13.726], [-7.602, 2.658, 13.678], [-11.67, 2.31, 14.369], [-5.272, 5.128, 15.469], [-9.265, 5.162, 15.936], [-1.09, 5.022, 16.077], [-7.229, 2.444, 17.758], [-11.388, 2.408, 18.191], [-3.184, 2.387, 17.77], [-9.242, 5.092, 19.775], [-1.095, 5.112, 19.882], [-5.231, 5.108, 19.701]]}, "structure_relaxed_in_r2scan": {"lattice_angstrom": [[0.0, 5.38, 0.0], [-12.424, 0.0, 0.0], [-4.594, 1.373, 35.103]], "species": ["Ca", "Ca", "Ca", "Ca", "Ca", "Ca", "N", "N", "N", "N", "N", "N", "N", "N", "Al", "Al", "Al", "Al", "Al", "Al", "Al", "Al", "N", "N", "N", "N", "N", "N", "N", "N", "Al", "Al", "Al", "Al", "Al", "Al", "Al", "Al", "N", "N", "N", "N", "N", "N", "N", "N", "Al", "Al", "Al", "Al", "Al", "Al", "Al", "Al", "N", "N", "N", "N", "N", "N", "N", "N", "Al", "Al", "Al", "Al", "Al", "Al", "Al", "Al", "N", "N", "N", "N", "N", "N", "N", "N", "Al", "Al", "Al", "Al", "Al", "Al", "Al", "Al", "N", "N", "N", "N", "N", "N", "N", "N", "Al", "Al", "Al", "Al", "Al", "Al", "Al", "Al", "N", "N", "N", "N", "N", "N", "N", "N", "Al", "Al", "Al", "Al", "Al", "Al", "Al", "Al", "N", "N", "N", "N", "N", "N", "N", "N", "Al", "Al", "Al", "Al", "Al", "Al", "Al", "Al", "Al", "N", "N", "N", "N", "N", "N", "N", "N", "Al", "Al", "Al", "Al", "Al", "Ca", "Ca", "Ca", "Al", "Al", "Ca", "Ca", "Ca", "Ca", "Ca", "Ca", "Ca", "Ca", "Ca", "Ca", "Ca", "Ca"], "cartesian_positions_angstrom": [[-8.664, 1.07, -12.32], [-4.706, 0.956, -12.282], [-0.82, 1.053, -12.372], [-11.034, 3.879, -12.183], [-2.818, 3.656, -12.067], [-6.581, 3.671, -12.098], [-4.661, 2.636, -10.388], [-3.099, 5.334, -10.366], [-6.222, 5.338, -10.367], [-1.55, 2.663, -10.31], [-7.772, 2.676, -10.296], [-12.395, 0.031, -10.296], [-9.342, 0.05, -10.251], [-10.869, 2.769, -10.163], [-4.666, 4.436, -9.703], [-6.237, 1.748, -9.691], [-3.089, 1.74, -9.693], [-1.49, 4.483, -9.674], [-7.825, 4.492, -9.661], [-12.393, 1.826, -9.642], [-9.346, 1.844, -9.614], [-10.863, 4.565, -9.552], [-4.66, 4.463, -7.801], [-6.208, 1.778, -7.786], [-3.11, 1.776, -7.79], [-1.549, 4.482, -7.772], [-7.766, 4.484, -7.761], [-0.006, 1.798, -7.735], [-9.313, 1.807, -7.716], [-10.872, 4.512, -7.682], [-4.658, 2.673, -7.193], [-3.11, 5.366, -7.191], [-6.207, 5.369, -7.186], [-1.562, 2.687, -7.181], [-7.754, 2.691, -7.172], [-10.875, 2.699, -7.156], [-0.013, 0.014, -7.144], [-9.306, 0.016, -7.142], [-9.31, 0.002, -5.25], [-10.873, 2.691, -5.256], [-6.205, 5.377, -5.282], [-7.756, 2.692, -5.27], [-3.111, 5.376, -5.286], [-4.658, 2.686, -5.287], [-0.01, 0.002, -5.252], [-1.561, 2.691, -5.276], [-10.871, 4.486, -4.678], [-0.004, 1.798, -4.678], [-7.758, 4.483, -4.678], [-9.315, 1.798, -4.678], [-4.658, 4.477, -4.685], [-6.209, 1.79, -4.683], [-1.56, 4.482, -4.679], [-3.108, 1.79, -4.686], [-10.871, 4.483, -2.781], [0.0, 1.793, -2.781], [-7.765, 4.483, -2.781], [-9.318, 1.793, -2.781], [-4.659, 4.483, -2.781], [-6.212, 1.793, -2.781], [-1.553, 4.483, -2.781], [-3.106, 1.793, -2.781], [-9.318, 0.0, -2.193], [-10.871, 2.69, -2.193], [-6.212, 5.38, -2.193], [-7.765, 2.69, -2.193], [-3.106, 5.38, -2.193], [-4.659, 2.69, -2.193], [0.0, 0.0, -2.193], [-1.553, 2.69, -2.193], [-9.318, 0.0, -0.294], [-10.871, 2.69, -0.294], [-6.212, 5.38, -0.294], [-7.765, 2.69, -0.294], [-3.106, 5.38, -0.294], [-4.659, 2.69, -0.294], [0.0, 0.0, -0.294], [-1.553, 2.69, -0.294], [-10.871, 4.483, 0.294], [0.0, 1.793, 0.294], [-7.765, 4.483, 0.294], [-9.318, 1.793, 0.294], [-4.659, 4.483, 0.294], [-6.212, 1.793, 0.294], [-1.553, 4.483, 0.294], [-3.106, 1.793, 0.294], [-10.871, 4.483, 2.193], [0.0, 1.793, 2.193], [-7.765, 4.483, 2.193], [-9.318, 1.793, 2.193], [-4.659, 4.483, 2.193], [-6.212, 1.793, 2.193], [-1.553, 4.483, 2.193], [-3.106, 1.793, 2.193], [-9.318, 0.0, 2.781], [-10.871, 2.69, 2.781], [-6.212, 5.38, 2.781], [-7.765, 2.69, 2.781], [-3.106, 5.38, 2.781], [-4.659, 2.69, 2.781], [0.0, 0.0, 2.781], [-1.553, 2.69, 2.781], [-9.322, -0.006, 4.687], [-10.866, 2.704, 4.693], [-6.212, 5.38, 4.671], [-7.761, 2.69, 4.665], [-3.113, 5.39, 4.676], [-4.658, 2.688, 4.68], [0.015, -0.003, 4.685], [-1.564, 2.687, 4.671], [-10.864, 4.49, 5.315], [-0.009, 1.801, 5.249], [-7.754, 4.478, 5.264], [-9.303, 1.793, 5.251], [-4.662, 4.48, 5.274], [-6.211, 1.791, 5.272], [-1.562, 4.486, 5.245], [-3.116, 1.797, 5.304], [-1.568, 4.494, 7.11], [-0.015, 1.815, 7.126], [-9.283, 1.784, 7.137], [-4.667, 4.474, 7.16], [-7.743, 4.469, 7.152], [-6.226, 1.792, 7.157], [-3.124, 1.803, 7.228], [-10.85, 4.498, 7.297], [-0.095, 0.059, 7.742], [-10.858, 2.586, 7.737], [-9.21, 0.038, 7.75], [-1.532, 2.738, 7.771], [-3.12, 5.335, 7.776], [-6.193, 5.378, 7.793], [-7.754, 2.695, 7.78], [-4.723, 2.71, 7.809], [-10.876, 4.462, 9.494], [-12.42, 5.32, 9.593], [-6.318, 5.385, 9.619], [-10.742, 2.69, 9.583], [-2.99, 0.043, 9.63], [-1.654, 2.81, 9.631], [-4.744, 2.556, 9.708], [-7.765, 2.7, 9.685], [-9.318, 0.02, 9.737], [-3.119, 1.806, 9.776], [-6.284, 1.709, 10.249], [-1.518, 4.534, 10.248], [-7.735, 4.473, 10.308], [-9.297, 1.851, 10.33], [-0.027, 1.854, 10.877], [-4.617, 4.504, 10.921], [-10.068, 4.952, 12.434], [-6.957, 5.3, 12.812], [-1.124, 4.829, 13.059], [-2.984, 2.217, 13.798], [-7.71, 2.568, 13.684], [-11.794, 2.302, 14.408], [-5.212, 5.018, 15.545], [-9.344, 5.127, 16.076], [-1.151, 4.993, 16.138], [-7.293, 2.269, 17.862], [-11.266, 2.362, 18.307], [-3.14, 2.344, 17.957], [-9.191, 5.044, 19.901], [-1.069, 5.109, 19.959], [-5.178, 5.092, 19.645]]}}, {"contact_face": "(111)", "contact_strains_percent": [4.4, 4.4], "area_angstrom2": 58.5, "formula": "Al63Ca22N63", "electron_barrier_eV": 2.7, "hole_barrier_eV": 2.91, "interface_energy_J_per_m2": 1.23, "rough_electron_barrier_at_the_opposite_face_eV": 1.89, "k_mesh": [4, 4, 1], "largest_force_eV_per_angstrom": 0.27, "relaxation_settled": true, "thickest_mixed_layer_angstrom": 1.4, "contact_atoms": 22, "contact_atoms_over_3.6_angstrom_from_the_semiconductors": 13, "structure_from_the_learned_potential": {"lattice_angstrom": [[-1.553, 8.069, 0.0], [-6.212, -5.38, 0.0], [2.323, 2.339, 38.715]], "species": ["Ca", "Ca", "Ca", "Ca", "Ca", "N", "N", "N", "N", "N", "N", "N", "Al", "Al", "Al", "Al", "Al", "Al", "Al", "N", "N", "N", "N", "N", "N", "N", "Al", "Al", "Al", "Al", "Al", "Al", "Al", "N", "N", "N", "N", "N", "N", "N", "Al", "Al", "Al", "Al", "Al", "Al", "Al", "N", "N", "N", "N", "N", "N", "N", "Al", "Al", "Al", "Al", "Al", "Al", "Al", "N", "N", "N", "N", "N", "N", "N", "Al", "Al", "Al", "Al", "Al", "Al", "Al", "N", "N", "N", "N", "N", "N", "N", "Al", "Al", "Al", "Al", "Al", "Al", "Al", "N", "N", "N", "N", "N", "N", "N", "Al", "Al", "Al", "Al", "Al", "Al", "Al", "N", "N", "N", "N", "N", "N", "N", "Al", "Al", "Al", "Al", "Al", "Al", "Al", "N", "N", "N", "N", "N", "N", "N", "Al", "Al", "Al", "Al", "Al", "Al", "Ca", "Al", "Ca", "Ca", "Ca", "Ca", "Ca", "Ca", "Ca", "Ca", "Ca", "Ca", "Ca", "Ca", "Ca", "Ca", "Ca", "Ca"], "cartesian_positions_angstrom": [[-6.198, -3.55, -12.213], [-1.527, 6.453, -12.1], [-3.247, -1.852, -12.099], [-2.983, 3.475, -12.1], [-4.664, 0.878, -12.012], [-3.107, 5.378, -10.467], [-4.585, 2.656, -10.374], [-6.224, 0.079, -10.369], [-3.171, -0.053, -10.371], [-1.523, 2.678, -10.341], [-4.685, -2.712, -10.341], [-6.219, -5.349, -10.337], [-1.514, 4.488, -9.693], [-4.675, 4.444, -9.693], [-1.577, -0.867, -9.69], [-3.051, 1.742, -9.651], [-6.197, 1.864, -9.648], [-4.729, -0.923, -9.648], [-6.214, -3.591, -9.56], [-4.654, 4.478, -7.814], [-1.553, 4.488, -7.813], [-1.559, -0.9, -7.811], [-4.676, -0.902, -7.781], [-3.093, 1.78, -7.782], [-6.207, 1.81, -7.781], [-6.212, -3.587, -7.724], [-3.106, 5.378, -7.183], [-4.648, 2.689, -7.166], [-3.112, -0.011, -7.166], [-6.218, 0.009, -7.166], [-1.56, 8.058, -7.15], [-1.559, 2.7, -7.151], [-4.647, -2.692, -7.151], [-4.652, -2.692, -5.277], [-6.214, 0.001, -5.286], [-3.107, -0.004, -5.286], [-4.656, 2.69, -5.286], [-0.004, -0.006, -5.276], [-1.556, 2.695, -5.277], [-3.106, 5.378, -5.297], [-6.212, -3.587, -4.67], [-1.555, 4.486, -4.667], [-4.66, -0.897, -4.668], [-6.211, 1.793, -4.668], [-1.556, -0.901, -4.667], [-3.106, 1.791, -4.668], [-4.655, 4.482, -4.667], [-6.212, -3.586, -2.781], [-1.553, 4.483, -2.781], [-4.659, -0.897, -2.781], [-6.212, 1.793, -2.781], [-1.553, -0.897, -2.781], [-3.106, 1.793, -2.781], [-4.659, 4.483, -2.781], [-4.659, -2.69, -2.193], [-6.212, 0.0, -2.193], [-3.106, 0.0, -2.193], [-4.659, 2.69, -2.193], [0.0, 0.0, -2.193], [-1.553, 2.69, -2.193], [-3.106, 5.38, -2.193], [-4.659, -2.69, -0.294], [-6.212, 0.0, -0.294], [-3.106, 0.0, -0.294], [-4.659, 2.69, -0.294], [0.0, 0.0, -0.294], [-1.553, 2.69, -0.294], [-3.106, 5.38, -0.294], [-6.212, -3.586, 0.294], [-1.553, 4.483, 0.294], [-4.659, -0.897, 0.294], [-6.212, 1.793, 0.294], [-1.553, -0.897, 0.294], [-3.106, 1.793, 0.294], [-4.659, 4.483, 0.294], [-6.212, -3.586, 2.193], [-1.553, 4.483, 2.193], [-4.659, -0.897, 2.193], [-6.212, 1.793, 2.193], [-1.553, -0.897, 2.193], [-3.106, 1.793, 2.193], [-4.659, 4.483, 2.193], [-4.659, -2.69, 2.781], [-6.212, 0.0, 2.781], [-3.106, 0.0, 2.781], [-4.659, 2.69, 2.781], [0.0, 0.0, 2.781], [-1.553, 2.69, 2.781], [-3.106, 5.38, 2.781], [-4.666, -2.684, 4.698], [-6.212, -0.011, 4.724], [-3.111, -0.009, 4.695], [-4.66, 2.69, 4.682], [-0.006, 0.008, 4.672], [-1.547, 2.696, 4.694], [-3.095, 5.379, 4.696], [-6.215, -3.592, 5.277], [-1.561, 4.474, 5.288], [-4.651, -0.904, 5.285], [-6.226, 1.804, 5.234], [-1.544, -0.892, 5.255], [-3.098, 1.793, 5.234], [-4.661, 4.49, 5.235], [-6.23, 1.813, 7.123], [-4.666, 4.492, 7.125], [-3.089, 1.796, 7.124], [-1.542, -0.885, 7.16], [-4.643, -0.896, 7.28], [-6.219, -3.609, 7.188], [-1.57, 4.484, 7.281], [-4.655, 2.691, 7.635], [-6.214, 0.058, 7.673], [-3.172, 5.417, 7.73], [-3.043, 0.046, 7.718], [-4.666, -2.763, 7.776], [-1.551, 2.631, 7.799], [-1.551, 8.059, 7.823], [-4.698, 2.671, 9.471], [-4.547, -2.669, 9.661], [-1.566, 7.901, 9.692], [-6.189, -0.004, 9.659], [-1.663, 2.725, 9.693], [-3.15, 5.402, 9.69], [-3.068, 0.058, 9.68], [-1.578, 4.503, 9.771], [-4.607, -0.896, 9.735], [-4.654, 4.399, 10.224], [-6.177, 1.802, 10.228], [-3.2, 1.865, 10.257], [-1.569, -0.903, 10.331], [-6.176, -3.647, 10.923], [-4.775, 2.745, 12.33], [-3.904, 5.26, 13.615], [-2.912, 0.901, 13.711], [-7.24, 2.217, 13.869], [-6.253, -1.601, 14.129], [-1.641, 5.52, 17.064], [-4.657, 2.802, 16.726], [-0.793, 1.451, 17.05], [-3.836, -1.202, 17.001], [-2.357, 3.242, 20.167], [-5.443, 0.542, 20.108], [-1.586, -0.75, 20.197], [-4.596, -3.486, 20.106], [-3.236, 1.062, 23.374], [-6.18, -1.839, 23.368], [-3.756, 5.123, 23.387], [-6.963, 2.349, 23.192]]}, "structure_relaxed_in_r2scan": {"lattice_angstrom": [[-1.553, 8.069, 0.0], [-6.212, -5.38, 0.0], [2.369, 2.306, 38.581]], "species": ["Ca", "Ca", "Ca", "Ca", "Ca", "N", "N", "N", "N", "N", "N", "N", "Al", "Al", "Al", "Al", "Al", "Al", "Al", "N", "N", "N", "N", "N", "N", "N", "Al", "Al", "Al", "Al", "Al", "Al", "Al", "N", "N", "N", "N", "N", "N", "N", "Al", "Al", "Al", "Al", "Al", "Al", "Al", "N", "N", "N", "N", "N", "N", "N", "Al", "Al", "Al", "Al", "Al", "Al", "Al", "N", "N", "N", "N", "N", "N", "N", "Al", "Al", "Al", "Al", "Al", "Al", "Al", "N", "N", "N", "N", "N", "N", "N", "Al", "Al", "Al", "Al", "Al", "Al", "Al", "N", "N", "N", "N", "N", "N", "N", "Al", "Al", "Al", "Al", "Al", "Al", "Al", "N", "N", "N", "N", "N", "N", "N", "Al", "Al", "Al", "Al", "Al", "Al", "Al", "N", "N", "N", "N", "N", "N", "N", "Al", "Al", "Al", "Al", "Al", "Al", "Ca", "Al", "Ca", "Ca", "Ca", "Ca", "Ca", "Ca", "Ca", "Ca", "Ca", "Ca", "Ca", "Ca", "Ca", "Ca", "Ca", "Ca"], "cartesian_positions_angstrom": [[-6.216, -3.58, -12.285], [-1.529, 6.448, -12.131], [-3.261, -1.855, -12.129], [-2.973, 3.48, -12.14], [-4.659, 0.894, -12.049], [-3.105, 5.379, -10.413], [-4.582, 2.654, -10.311], [-6.22, 0.083, -10.309], [-3.173, -0.05, -10.31], [-1.526, 2.683, -10.3], [-4.676, -2.711, -10.296], [-6.219, -5.354, -10.297], [-1.516, 4.488, -9.698], [-4.671, 4.446, -9.697], [-1.576, -0.868, -9.696], [-3.05, 1.746, -9.654], [-6.198, 1.863, -9.652], [-4.727, -0.921, -9.652], [-6.211, -3.587, -9.587], [-4.649, 4.481, -7.787], [-1.556, 4.491, -7.788], [-1.559, -0.905, -7.787], [-4.674, -0.899, -7.755], [-3.096, 1.781, -7.757], [-6.206, 1.807, -7.755], [-6.212, -3.587, -7.719], [-3.106, 5.379, -7.184], [-4.648, 2.691, -7.175], [-3.11, -0.01, -7.175], [-6.218, 0.008, -7.176], [-1.56, 8.061, -7.168], [-1.556, 2.699, -7.169], [-4.648, -2.692, -7.169], [-4.654, -2.692, -5.272], [-6.214, 0.001, -5.275], [-3.106, -0.003, -5.275], [-4.657, 2.691, -5.275], [-0.004, -0.003, -5.272], [-1.554, 2.695, -5.272], [-3.106, 5.379, -5.281], [-6.212, -3.586, -4.682], [-1.554, 4.485, -4.677], [-4.66, -0.898, -4.68], [-6.212, 1.794, -4.68], [-1.555, -0.899, -4.677], [-3.105, 1.793, -4.68], [-4.656, 4.482, -4.677], [-6.212, -3.586, -2.781], [-1.553, 4.483, -2.781], [-4.659, -0.897, -2.781], [-6.212, 1.793, -2.781], [-1.553, -0.897, -2.781], [-3.106, 1.793, -2.781], [-4.659, 4.483, -2.781], [-4.659, -2.69, -2.193], [-6.212, 0.0, -2.193], [-3.106, 0.0, -2.193], [-4.659, 2.69, -2.193], [0.0, 0.0, -2.193], [-1.553, 2.69, -2.193], [-3.106, 5.38, -2.193], [-4.659, -2.69, -0.294], [-6.212, 0.0, -0.294], [-3.106, 0.0, -0.294], [-4.659, 2.69, -0.294], [0.0, 0.0, -0.294], [-1.553, 2.69, -0.294], [-3.106, 5.38, -0.294], [-6.212, -3.586, 0.294], [-1.553, 4.483, 0.294], [-4.659, -0.897, 0.294], [-6.212, 1.793, 0.294], [-1.553, -0.897, 0.294], [-3.106, 1.793, 0.294], [-4.659, 4.483, 0.294], [-6.212, -3.586, 2.193], [-1.553, 4.483, 2.193], [-4.659, -0.897, 2.193], [-6.212, 1.793, 2.193], [-1.553, -0.897, 2.193], [-3.106, 1.793, 2.193], [-4.659, 4.483, 2.193], [-4.659, -2.69, 2.781], [-6.212, 0.0, 2.781], [-3.106, 0.0, 2.781], [-4.659, 2.69, 2.781], [0.0, 0.0, 2.781], [-1.553, 2.69, 2.781], [-3.106, 5.38, 2.781], [-4.664, -2.688, 4.682], [-6.212, -0.005, 4.688], [-3.108, -0.002, 4.677], [-4.658, 2.691, 4.676], [-0.004, 0.005, 4.67], [-1.549, 2.695, 4.681], [-3.101, 5.381, 4.679], [-6.213, -3.589, 5.294], [-1.556, 4.48, 5.289], [-4.655, -0.899, 5.283], [-6.221, 1.797, 5.259], [-1.55, -0.893, 5.273], [-3.098, 1.793, 5.264], [-4.66, 4.49, 5.264], [-6.223, 1.796, 7.141], [-4.66, 4.49, 7.15], [-3.096, 1.796, 7.15], [-1.555, -0.891, 7.164], [-4.651, -0.89, 7.205], [-6.21, -3.595, 7.194], [-1.559, 4.485, 7.216], [-4.663, 2.689, 7.699], [-6.209, 0.023, 7.729], [-3.135, 5.402, 7.762], [-3.078, 0.022, 7.758], [-4.66, -2.712, 7.802], [-1.549, 2.664, 7.814], [-1.555, 8.059, 7.826], [-4.703, 2.68, 9.556], [-4.528, -2.631, 9.665], [-1.56, 7.898, 9.677], [-6.189, -0.02, 9.675], [-1.665, 2.738, 9.689], [-3.128, 5.389, 9.694], [-3.076, 0.056, 9.687], [-1.569, 4.496, 10.017], [-4.605, -0.885, 10.043], [-4.651, 4.438, 10.248], [-6.2, 1.777, 10.268], [-3.176, 1.853, 10.272], [-1.558, -0.904, 10.349], [-6.174, -3.63, 10.899], [-4.756, 2.714, 12.334], [-3.86, 5.224, 13.576], [-2.946, 0.821, 13.667], [-7.226, 2.203, 13.832], [-6.137, -1.484, 13.892], [-1.604, 5.461, 16.938], [-4.681, 2.758, 16.544], [-0.836, 1.56, 16.985], [-3.8, -1.238, 16.893], [-2.356, 3.317, 20.14], [-5.382, 0.519, 19.913], [-1.499, -0.743, 20.089], [-4.59, -3.504, 19.908], [-3.286, 1.075, 23.329], [-6.147, -1.887, 23.332], [-3.748, 5.164, 23.239], [-6.914, 2.386, 23.04]]}}, {"contact_face": "(100)", "contact_strains_percent": [0.4, -3.4], "area_angstrom2": 75.2, "formula": "Al80Ca26N81", "electron_barrier_eV": 2.11, "hole_barrier_eV": 3.5, "interface_energy_J_per_m2": 1.15, "rough_electron_barrier_at_the_opposite_face_eV": 2.42, "k_mesh": [6, 2, 1], "largest_force_eV_per_angstrom": 0.152, "relaxation_settled": true, "thickest_mixed_layer_angstrom": 2.0, "contact_atoms": 26, "contact_atoms_over_3.6_angstrom_from_the_semiconductors": 13, "structure_from_the_learned_potential": {"lattice_angstrom": [[0.0, 5.38, 0.0], [-13.977, -2.69, 0.0], [3.341, -1.779, 36.64]], "species": ["Ca", "Ca", "Ca", "Ca", "Ca", "Ca", "Ca", "Ca", "Ca", "Ca", "Ca", "N", "N", "N", "N", "N", "N", "N", "N", "N", "Al", "Al", "Al", "Al", "Al", "Al", "Al", "Al", "Al", "N", "N", "N", "N", "N", "N", "N", "N", "N", "Al", "Al", "Al", "Al", "Al", "Al", "Al", "Al", "Al", "N", "N", "N", "N", "N", "N", "N", "N", "N", "Al", "Al", "Al", "Al", "Al", "Al", "Al", "Al", "Al", "N", "N", "N", "N", "N", "N", "N", "N", "N", "Al", "Al", "Al", "Al", "Al", "Al", "Al", "Al", "Al", "N", "N", "N", "N", "N", "N", "N", "N", "N", "Al", "Al", "Al", "Al", "Al", "Al", "Al", "Al", "Al", "N", "N", "N", "N", "N", "N", "N", "N", "N", "Al", "Al", "Al", "Al", "Al", "Al", "Al", "Al", "Al", "N", "N", "N", "N", "N", "N", "N", "N", "N", "Al", "Al", "Al", "Al", "Al", "Al", "Al", "Al", "Al", "N", "N", "N", "N", "N", "N", "N", "N", "N", "Al", "Al", "Al", "Al", "Al", "Al", "Al", "Al", "Al", "Al", "N", "N", "N", "N", "N", "N", "Al", "N", "N", "N", "Al", "Al", "Al", "Al", "Al", "Ca", "Ca", "Ca", "Al", "Ca", "Ca", "Ca", "Ca", "Ca", "Ca", "Ca", "Ca", "Ca", "Ca", "Ca", "Ca"], "cartesian_positions_angstrom": [[-4.416, 3.657, -15.397], [-12.731, 0.968, -15.491], [-7.234, 0.994, -15.321], [-10.012, -1.697, -15.381], [-1.544, 0.946, -15.03], [-9.998, 1.053, -12.234], [-7.115, 3.748, -12.237], [-12.265, -1.777, -12.067], [-4.824, 0.914, -12.07], [-0.009, 3.598, -11.997], [-3.098, 3.599, -11.988], [-4.649, 2.649, -10.394], [-12.435, -0.04, -10.398], [-6.22, -0.013, -10.358], [-10.867, 2.676, -10.36], [-13.927, 2.644, -10.362], [-3.158, -0.046, -10.358], [-1.554, 2.72, -10.36], [-7.765, 2.755, -10.253], [-9.322, 0.064, -10.256], [-6.259, 1.795, -9.673], [-10.826, -0.896, -9.673], [-0.026, 1.744, -9.681], [-3.081, 1.743, -9.678], [-1.553, 4.52, -9.65], [-12.37, 1.751, -9.646], [-4.716, 4.441, -9.644], [-7.799, -0.83, -9.613], [-9.286, 1.858, -9.616], [-0.003, 1.781, -7.803], [-3.102, 1.782, -7.801], [-6.206, 1.791, -7.786], [-10.877, -0.9, -7.787], [-1.552, 4.487, -7.784], [-4.666, 4.468, -7.776], [-12.417, 1.777, -7.778], [-7.764, -0.874, -7.74], [-9.319, 1.814, -7.742], [-1.553, 2.684, -7.18], [-12.426, -0.014, -7.169], [-4.657, 2.677, -7.169], [-3.112, -0.008, -7.169], [-13.97, 2.682, -7.169], [-9.327, 0.013, -7.16], [-7.757, 2.703, -7.16], [-6.21, 0.006, -7.153], [-10.873, 2.695, -7.153], [-12.428, -0.004, -5.284], [-9.324, 0.001, -5.274], [-10.876, 2.692, -5.272], [-6.208, 0.002, -5.272], [-7.759, 2.691, -5.274], [-3.106, -0.003, -5.284], [-4.655, 2.686, -5.283], [0.0, -0.003, -5.285], [-1.553, 2.686, -5.292], [-0.001, 1.79, -4.673], [-10.873, -0.896, -4.669], [-12.424, 1.79, -4.672], [-7.767, -0.895, -4.673], [-9.316, 1.795, -4.673], [-4.659, 4.48, -4.672], [-6.21, 1.794, -4.669], [-1.553, 4.48, -4.676], [-3.105, 1.79, -4.673], [0.0, 1.793, -2.781], [-10.871, -0.897, -2.781], [-12.424, 1.793, -2.781], [-7.765, -0.897, -2.781], [-9.318, 1.793, -2.781], [-4.659, 4.483, -2.781], [-6.212, 1.793, -2.781], [-1.553, 4.483, -2.781], [-3.106, 1.793, -2.781], [-12.424, 0.0, -2.193], [-9.318, 0.0, -2.193], [-10.871, 2.69, -2.193], [-6.212, 0.0, -2.193], [-7.765, 2.69, -2.193], [-3.106, 0.0, -2.193], [-4.659, 2.69, -2.193], [0.0, 0.0, -2.193], [-1.553, 2.69, -2.193], [-12.424, 0.0, -0.294], [-9.318, 0.0, -0.294], [-10.871, 2.69, -0.294], [-6.212, 0.0, -0.294], [-7.765, 2.69, -0.294], [-3.106, 0.0, -0.294], [-4.659, 2.69, -0.294], [0.0, 0.0, -0.294], [-1.553, 2.69, -0.294], [0.0, 1.793, 0.294], [-10.871, -0.897, 0.294], [-12.424, 1.793, 0.294], [-7.765, -0.897, 0.294], [-9.318, 1.793, 0.294], [-4.659, 4.483, 0.294], [-6.212, 1.793, 0.294], [-1.553, 4.483, 0.294], [-3.106, 1.793, 0.294], [0.0, 1.793, 2.193], [-10.871, -0.897, 2.193], [-12.424, 1.793, 2.193], [-7.765, -0.897, 2.193], [-9.318, 1.793, 2.193], [-4.659, 4.483, 2.193], [-6.212, 1.793, 2.193], [-1.553, 4.483, 2.193], [-3.106, 1.793, 2.193], [-12.424, 0.0, 2.781], [-9.318, 0.0, 2.781], [-10.871, 2.69, 2.781], [-6.212, 0.0, 2.781], [-7.765, 2.69, 2.781], [-3.106, 0.0, 2.781], [-4.659, 2.69, 2.781], [0.0, 0.0, 2.781], [-1.553, 2.69, 2.781], [-12.423, 0.008, 4.679], [-9.311, 0.011, 4.707], [-10.862, 2.683, 4.717], [-6.212, -0.006, 4.671], [-7.771, 2.683, 4.709], [-3.11, 0.012, 4.7], [-4.653, 2.684, 4.709], [0.004, -0.001, 4.678], [-1.567, 2.687, 4.694], [-0.001, 1.795, 5.238], [-10.876, -0.887, 5.237], [-12.435, 1.793, 5.271], [-7.754, -0.893, 5.248], [-9.315, 1.792, 5.294], [-4.664, 4.489, 5.246], [-6.21, 1.776, 5.238], [-1.551, 4.487, 5.241], [-3.101, 1.792, 5.297], [-13.97, -0.884, 7.115], [-10.874, -0.882, 7.127], [-1.554, 4.495, 7.128], [-4.686, -0.893, 7.148], [-6.209, 1.763, 7.145], [-7.733, -0.898, 7.153], [-12.443, 1.804, 7.198], [-3.111, 1.793, 7.304], [-9.3, 1.796, 7.329], [-4.727, 2.721, 7.686], [-7.669, 2.726, 7.709], [-10.927, 2.757, 7.721], [-1.47, 2.748, 7.753], [-12.428, -0.025, 7.751], [-3.107, -0.099, 7.757], [-0.054, 0.045, 7.753], [-9.312, -0.111, 7.754], [-6.207, 0.005, 7.792], [-9.292, 1.767, 9.473], [-12.527, 0.048, 9.61], [-13.913, -2.591, 9.614], [-1.577, 2.643, 9.625], [-4.705, 2.704, 9.63], [-9.228, -0.006, 9.636], [-3.202, 0.006, 9.645], [-3.125, 1.784, 9.516], [-10.844, 2.628, 9.655], [-7.721, 2.686, 9.672], [-6.212, -0.016, 9.719], [-12.442, 1.813, 9.786], [-0.034, 1.83, 10.202], [-4.643, 4.476, 10.275], [-7.783, -0.896, 10.314], [-6.181, 1.777, 10.358], [-1.472, 4.516, 10.989], [-10.972, -0.86, 10.982], [-8.601, 1.905, 12.513], [-0.064, 1.874, 12.942], [-3.52, 1.902, 12.797], [-6.222, -0.759, 13.071], [-12.701, 1.869, 14.3], [-9.573, -0.804, 15.309], [-3.66, 4.586, 15.787], [-6.514, 1.898, 15.729], [-1.009, 1.882, 15.83], [-9.539, 1.885, 18.267], [-6.694, -0.793, 18.393], [-0.926, 4.573, 18.571], [-12.19, -0.813, 18.417], [-3.824, 1.898, 18.537]]}, "structure_relaxed_in_r2scan": {"lattice_angstrom": [[0.0, 5.38, 0.0], [-13.977, -2.69, 0.0], [3.366, -1.77, 36.696]], "species": ["Ca", "Ca", "Ca", "Ca", "Ca", "Ca", "Ca", "Ca", "Ca", "Ca", "Ca", "N", "N", "N", "N", "N", "N", "N", "N", "N", "Al", "Al", "Al", "Al", "Al", "Al", "Al", "Al", "Al", "N", "N", "N", "N", "N", "N", "N", "N", "N", "Al", "Al", "Al", "Al", "Al", "Al", "Al", "Al", "Al", "N", "N", "N", "N", "N", "N", "N", "N", "N", "Al", "Al", "Al", "Al", "Al", "Al", "Al", "Al", "Al", "N", "N", "N", "N", "N", "N", "N", "N", "N", "Al", "Al", "Al", "Al", "Al", "Al", "Al", "Al", "Al", "N", "N", "N", "N", "N", "N", "N", "N", "N", "Al", "Al", "Al", "Al", "Al", "Al", "Al", "Al", "Al", "N", "N", "N", "N", "N", "N", "N", "N", "N", "Al", "Al", "Al", "Al", "Al", "Al", "Al", "Al", "Al", "N", "N", "N", "N", "N", "N", "N", "N", "N", "Al", "Al", "Al", "Al", "Al", "Al", "Al", "Al", "Al", "N", "N", "N", "N", "N", "N", "N", "N", "N", "Al", "Al", "Al", "Al", "Al", "Al", "Al", "Al", "Al", "Al", "N", "N", "N", "N", "N", "N", "Al", "N", "N", "N", "Al", "Al", "Al", "Al", "Al", "Ca", "Ca", "Ca", "Al", "Ca", "Ca", "Ca", "Ca", "Ca", "Ca", "Ca", "Ca", "Ca", "Ca", "Ca", "Ca"], "cartesian_positions_angstrom": [[-4.427, 3.666, -15.368], [-12.656, 1.004, -15.42], [-7.221, 0.988, -15.418], [-9.991, -1.636, -15.444], [-1.474, 0.972, -15.019], [-9.929, 1.032, -12.295], [-7.197, 3.728, -12.293], [-12.204, -1.767, -12.105], [-4.896, 0.924, -12.11], [-0.004, 3.604, -12.01], [-3.111, 3.605, -11.999], [-4.648, 2.647, -10.343], [-12.437, -0.043, -10.35], [-6.224, -0.005, -10.31], [-10.864, 2.682, -10.316], [-13.926, 2.64, -10.313], [-3.16, -0.049, -10.31], [-1.554, 2.724, -10.312], [-7.764, 2.758, -10.219], [-9.324, 0.066, -10.226], [-6.257, 1.801, -9.67], [-10.828, -0.892, -9.672], [-0.023, 1.742, -9.686], [-3.087, 1.742, -9.684], [-1.554, 4.52, -9.648], [-12.368, 1.752, -9.65], [-4.72, 4.444, -9.648], [-7.796, -0.83, -9.62], [-9.29, 1.858, -9.624], [-0.005, 1.782, -7.781], [-3.103, 1.782, -7.779], [-6.207, 1.792, -7.759], [-10.879, -0.898, -7.761], [-1.554, 4.484, -7.759], [-4.668, 4.468, -7.753], [-12.417, 1.777, -7.755], [-7.767, -0.875, -7.722], [-9.32, 1.814, -7.725], [-1.554, 2.682, -7.186], [-12.427, -0.014, -7.175], [-4.657, 2.677, -7.174], [-3.114, -0.008, -7.177], [-13.971, 2.682, -7.177], [-9.328, 0.014, -7.169], [-7.759, 2.703, -7.17], [-6.214, 0.006, -7.161], [-10.872, 2.695, -7.162], [-12.43, -0.004, -5.272], [-9.324, 0.002, -5.263], [-10.877, 2.692, -5.262], [-6.207, 0.003, -5.261], [-7.76, 2.692, -5.264], [-3.106, -0.003, -5.275], [-4.653, 2.686, -5.271], [-0.001, -0.002, -5.276], [-1.553, 2.687, -5.28], [-0.002, 1.79, -4.683], [-10.874, -0.895, -4.68], [-12.425, 1.791, -4.682], [-7.766, -0.893, -4.685], [-9.318, 1.796, -4.684], [-4.659, 4.48, -4.682], [-6.211, 1.795, -4.68], [-1.554, 4.48, -4.686], [-3.105, 1.79, -4.683], [0.0, 1.793, -2.781], [-10.871, -0.897, -2.781], [-12.424, 1.793, -2.781], [-7.765, -0.897, -2.781], [-9.318, 1.793, -2.781], [-4.659, 4.483, -2.781], [-6.212, 1.793, -2.781], [-1.553, 4.483, -2.781], [-3.106, 1.793, -2.781], [-12.424, 0.0, -2.193], [-9.318, 0.0, -2.193], [-10.871, 2.69, -2.193], [-6.212, 0.0, -2.193], [-7.765, 2.69, -2.193], [-3.106, 0.0, -2.193], [-4.659, 2.69, -2.193], [0.0, 0.0, -2.193], [-1.553, 2.69, -2.193], [-12.424, 0.0, -0.294], [-9.318, 0.0, -0.294], [-10.871, 2.69, -0.294], [-6.212, 0.0, -0.294], [-7.765, 2.69, -0.294], [-3.106, 0.0, -0.294], [-4.659, 2.69, -0.294], [0.0, 0.0, -0.294], [-1.553, 2.69, -0.294], [0.0, 1.793, 0.294], [-10.871, -0.897, 0.294], [-12.424, 1.793, 0.294], [-7.765, -0.897, 0.294], [-9.318, 1.793, 0.294], [-4.659, 4.483, 0.294], [-6.212, 1.793, 0.294], [-1.553, 4.483, 0.294], [-3.106, 1.793, 0.294], [0.0, 1.793, 2.193], [-10.871, -0.897, 2.193], [-12.424, 1.793, 2.193], [-7.765, -0.897, 2.193], [-9.318, 1.793, 2.193], [-4.659, 4.483, 2.193], [-6.212, 1.793, 2.193], [-1.553, 4.483, 2.193], [-3.106, 1.793, 2.193], [-12.424, 0.0, 2.781], [-9.318, 0.0, 2.781], [-10.871, 2.69, 2.781], [-6.212, 0.0, 2.781], [-7.765, 2.69, 2.781], [-3.106, 0.0, 2.781], [-4.659, 2.69, 2.781], [0.0, 0.0, 2.781], [-1.553, 2.69, 2.781], [-12.426, 0.005, 4.667], [-9.315, 0.008, 4.694], [-10.865, 2.682, 4.694], [-6.213, -0.005, 4.664], [-7.773, 2.681, 4.694], [-3.111, 0.009, 4.687], [-4.655, 2.682, 4.692], [-0.0, 0.0, 4.666], [-1.565, 2.687, 4.681], [-0.002, 1.793, 5.258], [-10.881, -0.893, 5.252], [-12.437, 1.792, 5.276], [-7.757, -0.897, 5.259], [-9.322, 1.792, 5.308], [-4.664, 4.485, 5.259], [-6.211, 1.778, 5.254], [-1.551, 4.485, 5.257], [-3.101, 1.792, 5.308], [-13.974, -0.89, 7.129], [-10.884, -0.891, 7.131], [-1.554, 4.49, 7.134], [-4.686, -0.899, 7.145], [-6.212, 1.766, 7.147], [-7.738, -0.903, 7.147], [-12.449, 1.798, 7.171], [-3.113, 1.792, 7.268], [-9.311, 1.793, 7.292], [-4.718, 2.712, 7.723], [-7.688, 2.716, 7.737], [-10.941, 2.74, 7.748], [-1.485, 2.737, 7.774], [-12.433, -0.014, 7.779], [-3.108, -0.087, 7.774], [-0.044, 0.03, 7.786], [-9.321, -0.105, 7.763], [-6.208, -0.0, 7.816], [-9.304, 1.759, 9.553], [-12.528, 0.054, 9.624], [-13.913, -2.598, 9.635], [-1.574, 2.637, 9.633], [-4.71, 2.696, 9.642], [-9.225, -0.017, 9.62], [-3.21, -0.002, 9.634], [-3.126, 1.777, 9.624], [-10.861, 2.62, 9.644], [-7.73, 2.682, 9.673], [-6.211, -0.018, 9.725], [-12.449, 1.81, 9.934], [-0.029, 1.826, 10.24], [-4.642, 4.473, 10.329], [-7.782, -0.898, 10.336], [-6.192, 1.771, 10.405], [-1.51, 4.516, 11.023], [-10.939, -0.858, 10.987], [-8.595, 1.949, 12.629], [0.0, 1.905, 12.974], [-3.65, 1.938, 12.935], [-6.244, -0.733, 13.126], [-12.766, 1.905, 14.372], [-9.647, -0.776, 15.322], [-3.483, 4.613, 15.644], [-6.485, 1.947, 15.747], [-0.84, 1.917, 15.874], [-9.453, 1.915, 18.223], [-6.696, -0.752, 18.358], [-0.812, 4.586, 18.605], [-12.076, -0.778, 18.533], [-3.79, 1.916, 18.492]]}}], "notes_on_the_results": {"notes": ["in 2 of its 3 cells the two crystals have mixed, so the interface isn't abrupt: the barrier there is that of the mixed layer found, and not of the contact's own crystal and face, and the interface energy includes the heat of that reaction, as far as this thin cell and short search let it go", "the search could add or remove atoms at the chemical potentials given, as if from a reservoir, and the interface energy includes what that gained; had the two crystals been their only source, with pure elements left over, the same cells would give 1.28 J/m², or less if those elements reacted in turn"]}, "run_times": ["structure search with the learned potential PET-MAD, 3 runs (148 to 187 atoms): 777 to 964 s each on 16 vCPUs (AMD EPYC).", "r²SCAN relaxation in our DFT code, 3 runs (148 to 187 atoms): 313 to 962 s each on 16 vCPUs (AMD EPYC).", "r²SCAN single point in our DFT code (165 atoms): 235 s on 16 vCPUs (AMD EPYC).", "r²SCAN single point in our DFT code, 2 runs (148 to 187 atoms): 88 to 136 s each on 16 vCPUs (AMD EPYC)."]}